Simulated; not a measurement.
{"material": "amorphous Lu₀.₇Hf₀.₃O₁.₆₅ on 4H-SiC", "family": "amorphous insulators on GaN and silicon carbide", "design": {"channel": "4H-SiC", "host": "Lu", "guest": "Hf", "share": 0.3, "nitrogen": 0}, "what": "one periodic stack of amorphous Lu₀.₇Hf₀.₃O₁.₆₅ and 4H-SiC(0001), with two interfaces", "formula": "Hf10Lu24C120H24O68Si120", "method": "Quenched from the melt with the learned potential PET-MAD, and partly relaxed in r²SCAN with the channel's inner planes held. The barriers use this stack's line-up, HSE06 edges for the channel, and dielectric-dependent PBE0 edges for the vibrating glass. The channel is two mirrored halves, whose backs are capped with hydrogen and face each other across a gap.", "check_against_measurements": {"summary": "Barriers for holes were compared with 18 photoemission values from three groups, mostly of simple oxides on GaN. A change of insulator within one group's values was 0.63 eV off, against 1.03 eV for predicting no change, but among the metal oxides alone it was hardly better than predicting no change. Barriers for electrons failed the same check (1.6 eV off, no better than no change), and oxynitrides, the interface's own dipole and the other properties are unchecked.", "properties": {"barrier for holes": {"bar": "missed, with an error in a change of 0.63 eV, where 0.5 was allowed and predicting no change gives 1.03", "least_change_taken_as_resolved": "0.65 eV"}}, "failed": {"barrier for electrons": "an error in a change of 1.63 eV, against a bar of 0.50 and 1.60 for predicting no change"}}, "known_limit": "Against 12 measured cases on GaN and SiC, ten of this method's conduction edges were within about 0.8 eV, as often high as low. MgO's was about 3 eV too low, and that of an oxide of Al and Ti 1.5 eV too high. So a change in the barrier for electrons between insulators was no better than predicting none.", "caveats": ["By our own rule, a cell is partly crystallised if its cations' strongest Bragg peak is over half a perfect crystal's. Glassy ones have 0.15 to 0.4 of it, and some lie between.", "The hybrid's gaps of these glasses can miss those of real films by about 2 eV either way. Silica's is 9.9 eV against a measured 8.9 (Afanas'ev and Stesmans, 2000), and MgO's barriers on GaN are 2.3 eV for holes and 0.1 for electrons, against a measured 1.2 and 2.8 (Supardan and colleagues, 2019)."], "quench_ps": 13.8, "partly_crystallised": false, "strongest_bragg_peak_of_the_cations": 0.467, "barriers_ev": {"electrons": 0.277, "holes": 2.382}, "r2scan_gap_at_one_k_point_ev": 2.502, "largest_force_left_ev_angstrom": 0.101, "structure_from_learned_potential": {"lattice_angstrom": [[9.228, 5.328, 0.0], [-9.228, 5.328, 0.0], [0.0, 0.0, 44.2]], "sites_fractional": [["Si", 0.9967, 0.5012, 0.6207], ["Si", 0.1689, 0.8332, 0.621], ["Si", 0.001, 0.0071, 0.6196], ["Si", 0.1694, 0.3403, 0.62], ["Si", 0.3364, 0.6718, 0.6219], ["Si", 0.3259, 0.1652, 0.6178], ["Si", 0.5019, 0.5008, 0.62], ["Si", 0.6667, 0.84, 0.6216], ["Si", 0.5001, 0.0069, 0.6201], ["Si", 0.668, 0.336, 0.6186], ["Si", 0.8351, 0.6738, 0.6193], ["Si", 0.8345, 0.1705, 0.6201], ["C", 0.1671, 0.6665, 0.6066], ["C", 0.3317, 0.0007, 0.6054], ["C", 0.1642, 0.1716, 0.6048], ["C", 0.3363, 0.5055, 0.6064], ["C", 0.5003, 0.8382, 0.6068], ["C", 0.4982, 0.3321, 0.6055], ["C", 0.667, 0.672, 0.6065], ["C", 0.8335, 0.0025, 0.6059], ["C", 0.6681, 0.1698, 0.6054], ["C", 0.8331, 0.5048, 0.6055], ["C", 0.0036, 0.8397, 0.6064], ["C", 0.0009, 0.3372, 0.6062], ["Si", 0.1669, 0.6664, 0.5636], ["Si", 0.3329, 0.9996, 0.5629], ["Si", 0.1657, 0.1674, 0.5625], ["Si", 0.3337, 0.5013, 0.5634], ["Si", 0.4999, 0.8339, 0.5636], ["Si", 0.4997, 0.333, 0.5628], ["Si", 0.6666, 0.668, 0.5634], ["Si", 0.8331, 0.0, 0.5632], ["Si", 0.6669, 0.1669, 0.5629], ["Si", 0.8335, 0.5009, 0.5629], ["Si", 0.0009, 0.8346, 0.5633], ["Si", 0.0003, 0.3341, 0.5633], ["C", 0.1667, 0.5, 0.5489], ["C", 0.3333, 0.8333, 0.5489], ["C", 0.1667, 1.0, 0.5489], ["C", 0.3333, 0.3333, 0.5489], ["C", 0.5, 0.6667, 0.5489], ["C", 0.5, 0.1667, 0.5489], ["C", 0.6667, 0.5, 0.5489], ["C", 0.8333, 0.8333, 0.5489], ["C", 0.6667, 1.0, 0.5489], ["C", 0.8333, 0.3333, 0.5489], ["C", 0.0, 0.6667, 0.5489], ["C", 0.0, 0.1667, 0.5489], ["Si", 0.1667, 0.5, 0.5061], ["Si", 0.3333, 0.8333, 0.5061], ["Si", 0.1667, 1.0, 0.5061], ["Si", 0.3333, 0.3333, 0.5061], ["Si", 0.5, 0.6667, 0.5061], ["Si", 0.5, 0.1667, 0.5061], ["Si", 0.6667, 0.5, 0.5061], ["Si", 0.8333, 0.8333, 0.5061], ["Si", 0.6667, 1.0, 0.5061], ["Si", 0.8333, 0.3333, 0.5061], ["Si", 0.0, 0.6667, 0.5061], ["Si", 0.0, 0.1667, 0.5061], ["C", 0.1667, 0.6667, 0.4918], ["C", 0.3333, 0.0, 0.4918], ["C", 0.1667, 0.1667, 0.4918], ["C", 0.3333, 0.5, 0.4918], ["C", 0.5, 0.8333, 0.4918], ["C", 0.5, 0.3333, 0.4918], ["C", 0.6667, 0.6667, 0.4918], ["C", 0.8333, 0.0, 0.4918], ["C", 0.6667, 0.1667, 0.4918], ["C", 0.8333, 0.5, 0.4918], ["C", 0.0, 0.8333, 0.4918], ["C", 0.0, 0.3333, 0.4918], ["Si", 0.1667, 0.6667, 0.4491], ["Si", 0.3333, 0.0, 0.4491], ["Si", 0.1667, 0.1667, 0.4491], ["Si", 0.3333, 0.5, 0.4491], ["Si", 0.5, 0.8333, 0.4491], ["Si", 0.5, 0.3333, 0.4491], ["Si", 0.6667, 0.6667, 0.4491], ["Si", 0.8333, 0.0, 0.4491], ["Si", 0.6667, 0.1667, 0.4491], ["Si", 0.8333, 0.5, 0.4491], ["Si", 0.0, 0.8333, 0.4491], ["Si", 0.0, 0.3333, 0.4491], ["C", 1.0, 0.5, 0.435], ["C", 0.1667, 0.8333, 0.435], ["C", 0.0, 0.0, 0.435], ["C", 0.1667, 0.3333, 0.435], ["C", 0.3333, 0.6667, 0.435], ["C", 0.3333, 0.1667, 0.435], ["C", 0.5, 0.5, 0.435], ["C", 0.6667, 0.8333, 0.435], ["C", 0.5, 1.0, 0.435], ["C", 0.6667, 0.3333, 0.435], ["C", 0.8333, 0.6667, 0.435], ["C", 0.8333, 0.1667, 0.435], ["Si", 1.0, 0.5, 0.3921], ["Si", 0.1667, 0.8333, 0.3921], ["Si", 0.0, 0.0, 0.3921], ["Si", 0.1667, 0.3333, 0.3921], ["Si", 0.3333, 0.6667, 0.3921], ["Si", 0.3333, 0.1667, 0.3921], ["Si", 0.5, 0.5, 0.3921], ["Si", 0.6667, 0.8333, 0.3921], ["Si", 0.5, 1.0, 0.3921], ["Si", 0.6667, 0.3333, 0.3921], ["Si", 0.8333, 0.6667, 0.3921], ["Si", 0.8333, 0.1667, 0.3921], ["C", 0.1667, 0.6667, 0.3779], ["C", 0.3333, 0.0, 0.3779], ["C", 0.1667, 0.1667, 0.3779], ["C", 0.3333, 0.5, 0.3779], ["C", 0.5, 0.8333, 0.3779], ["C", 0.5, 0.3333, 0.3779], ["C", 0.6667, 0.6667, 0.3779], ["C", 0.8333, 0.0, 0.3779], ["C", 0.6667, 0.1667, 0.3779], ["C", 0.8333, 0.5, 0.3779], ["C", 0.0, 0.8333, 0.3779], ["C", 0.0, 0.3333, 0.3779], ["H", 0.1667, 0.6667, 0.3537], ["H", 0.3333, 0.0, 0.3537], ["H", 0.1667, 0.1667, 0.3537], ["H", 0.3333, 0.5, 0.3537], ["H", 0.5, 0.8333, 0.3537], ["H", 0.5, 0.3333, 0.3537], ["H", 0.6667, 0.6667, 0.3537], ["H", 0.8333, 0.0, 0.3537], ["H", 0.6667, 0.1667, 0.3537], ["H", 0.8333, 0.5, 0.3537], ["H", 0.0, 0.8333, 0.3537], ["H", 0.0, 0.3333, 0.3537], ["Si", 0.9983, 0.4998, 0.9999], ["Si", 0.1638, 0.8323, 0.999], ["Si", 0.9948, 0.0006, 0.9981], ["Si", 0.1686, 0.3311, 0.9999], ["Si", 0.328, 0.6588, 0.9998], ["Si", 0.3345, 0.1658, 0.9996], ["Si", 0.5003, 0.4994, 0.9991], ["Si", 0.6636, 0.8325, 0.0002], ["Si", 0.4936, 0.9922, 0.9999], ["Si", 0.6629, 0.335, 0.0026], ["Si", 0.8348, 0.6721, 0.9989], ["Si", 0.8331, 0.1687, 0.0], ["C", 0.1639, 0.6659, 0.0139], ["C", 0.3309, 0.9976, 0.0139], ["C", 0.1648, 0.1631, 0.0132], ["C", 0.3328, 0.4971, 0.0144], ["C", 0.4955, 0.8284, 0.0141], ["C", 0.4967, 0.3326, 0.0154], ["C", 0.6667, 0.6672, 0.0135], ["C", 0.8313, 0.0011, 0.0141], ["C", 0.663, 0.164, 0.0135], ["C", 0.8332, 0.5027, 0.0141], ["C", 0.9999, 0.8368, 0.0133], ["C", 0.0008, 0.3341, 0.0137], ["Si", 0.1661, 0.6666, 0.0567], ["Si", 0.3327, 0.9995, 0.0568], ["Si", 0.1662, 0.1657, 0.0565], ["Si", 0.3334, 0.4995, 0.0569], ["Si", 0.499, 0.8323, 0.0569], ["Si", 0.4989, 0.3333, 0.0574], ["Si", 0.6667, 0.6667, 0.0565], ["Si", 0.8334, 0.0003, 0.0568], ["Si", 0.6658, 0.1656, 0.0568], ["Si", 0.8338, 0.5013, 0.057], ["Si", 0.0001, 0.8343, 0.0564], ["Si", 0.0004, 0.3336, 0.0568], ["C", 0.1667, 0.5, 0.0711], ["C", 0.3333, 0.8333, 0.0711], ["C", 0.1667, 1.0, 0.0711], ["C", 0.3333, 0.3333, 0.0711], ["C", 0.5, 0.6667, 0.0711], ["C", 0.5, 0.1667, 0.0711], ["C", 0.6667, 0.5, 0.0711], ["C", 0.8333, 0.8333, 0.0711], ["C", 0.6667, 1.0, 0.0711], ["C", 0.8333, 0.3333, 0.0711], ["C", 0.0, 0.6667, 0.0711], ["C", 0.0, 0.1667, 0.0711], ["Si", 0.1667, 0.5, 0.1139], ["Si", 0.3333, 0.8333, 0.1139], ["Si", 0.1667, 1.0, 0.1139], ["Si", 0.3333, 0.3333, 0.1139], ["Si", 0.5, 0.6667, 0.1139], ["Si", 0.5, 0.1667, 0.1139], ["Si", 0.6667, 0.5, 0.1139], ["Si", 0.8333, 0.8333, 0.1139], ["Si", 0.6667, 1.0, 0.1139], ["Si", 0.8333, 0.3333, 0.1139], ["Si", 0.0, 0.6667, 0.1139], ["Si", 0.0, 0.1667, 0.1139], ["C", 0.1667, 0.6667, 0.1282], ["C", 0.3333, 0.0, 0.1282], ["C", 0.1667, 0.1667, 0.1282], ["C", 0.3333, 0.5, 0.1282], ["C", 0.5, 0.8333, 0.1282], ["C", 0.5, 0.3333, 0.1282], ["C", 0.6667, 0.6667, 0.1282], ["C", 0.8333, 0.0, 0.1282], ["C", 0.6667, 0.1667, 0.1282], ["C", 0.8333, 0.5, 0.1282], ["C", 0.0, 0.8333, 0.1282], ["C", 0.0, 0.3333, 0.1282], ["Si", 0.1667, 0.6667, 0.1709], ["Si", 0.3333, 0.0, 0.1709], ["Si", 0.1667, 0.1667, 0.1709], ["Si", 0.3333, 0.5, 0.1709], ["Si", 0.5, 0.8333, 0.1709], ["Si", 0.5, 0.3333, 0.1709], ["Si", 0.6667, 0.6667, 0.1709], ["Si", 0.8333, 0.0, 0.1709], ["Si", 0.6667, 0.1667, 0.1709], ["Si", 0.8333, 0.5, 0.1709], ["Si", 0.0, 0.8333, 0.1709], ["Si", 0.0, 0.3333, 0.1709], ["C", 1.0, 0.5, 0.185], ["C", 0.1667, 0.8333, 0.185], ["C", 0.0, 0.0, 0.185], ["C", 0.1667, 0.3333, 0.185], ["C", 0.3333, 0.6667, 0.185], ["C", 0.3333, 0.1667, 0.185], ["C", 0.5, 0.5, 0.185], ["C", 0.6667, 0.8333, 0.185], ["C", 0.5, 1.0, 0.185], ["C", 0.6667, 0.3333, 0.185], ["C", 0.8333, 0.6667, 0.185], ["C", 0.8333, 0.1667, 0.185], ["Si", 1.0, 0.5, 0.2279], ["Si", 0.1667, 0.8333, 0.2279], ["Si", 0.0, 0.0, 0.2279], ["Si", 0.1667, 0.3333, 0.2279], ["Si", 0.3333, 0.6667, 0.2279], ["Si", 0.3333, 0.1667, 0.2279], ["Si", 0.5, 0.5, 0.2279], ["Si", 0.6667, 0.8333, 0.2279], ["Si", 0.5, 1.0, 0.2279], ["Si", 0.6667, 0.3333, 0.2279], ["Si", 0.8333, 0.6667, 0.2279], ["Si", 0.8333, 0.1667, 0.2279], ["C", 0.1667, 0.6667, 0.2421], ["C", 0.3333, 0.0, 0.2421], ["C", 0.1667, 0.1667, 0.2421], ["C", 0.3333, 0.5, 0.2421], ["C", 0.5, 0.8333, 0.2421], ["C", 0.5, 0.3333, 0.2421], ["C", 0.6667, 0.6667, 0.2421], ["C", 0.8333, 0.0, 0.2421], ["C", 0.6667, 0.1667, 0.2421], ["C", 0.8333, 0.5, 0.2421], ["C", 0.0, 0.8333, 0.2421], ["C", 0.0, 0.3333, 0.2421], ["H", 0.1667, 0.6667, 0.2663], ["H", 0.3333, 0.0, 0.2663], ["H", 0.1667, 0.1667, 0.2663], ["H", 0.3333, 0.5, 0.2663], ["H", 0.5, 0.8333, 0.2663], ["H", 0.5, 0.3333, 0.2663], ["H", 0.6667, 0.6667, 0.2663], ["H", 0.8333, 0.0, 0.2663], ["H", 0.6667, 0.1667, 0.2663], ["H", 0.8333, 0.5, 0.2663], ["H", 0.0, 0.8333, 0.2663], ["H", 0.0, 0.3333, 0.2663], ["O", 0.3693, 0.2953, 0.7087], ["O", 0.5185, 0.079, 0.8461], ["Hf", 0.2293, 0.2477, 0.817], ["Lu", 0.6696, 0.0462, 0.7672], ["O", 0.1387, 0.5944, 0.7712], ["Lu", 0.0813, 0.7411, 0.7536], ["O", 0.1741, 0.3238, 0.9627], ["O", 0.2375, 0.3971, 0.9037], ["O", 0.465, 0.0792, 0.7181], ["O", 0.4314, 0.2195, 0.903], ["O", 0.4971, 0.6027, 0.7678], ["O", 0.3425, 0.68, 0.6595], ["O", 0.6891, 0.7221, 0.8367], ["O", 0.9821, 0.4968, 0.6576], ["Lu", 0.0221, 0.8504, 0.6863], ["O", 0.84, 0.1752, 0.9624], ["O", 0.8342, 0.1653, 0.6565], ["O", 0.2353, 0.9327, 0.7757], ["O", 0.2821, 0.7694, 0.723], ["O", 0.913, 0.6494, 0.8998], ["Lu", 0.041, 0.4269, 0.802], ["Hf", 0.7852, 1.0, 0.935], ["O", 0.1573, 0.5883, 0.9008], ["Lu", 0.4768, 0.8979, 0.6967], ["Lu", 0.0575, 0.3739, 0.9317], ["O", 0.8966, 0.227, 0.7772], ["O", 0.8578, 0.8784, 0.7113], ["O", 0.0718, 0.5262, 0.8455], ["Hf", 0.0826, 0.6964, 0.8688], ["O", 0.5306, 0.1391, 0.7831], ["Lu", 0.4808, 0.608, 0.8144], ["O", 0.3493, 0.1711, 0.9625], ["O", 0.4958, 0.0247, 0.6569], ["O", 0.4782, 0.9777, 0.9622], ["O", 0.8452, 0.6854, 0.6565], ["Lu", 0.9855, 0.1085, 0.7551], ["Lu", 0.8866, 0.8392, 0.8112], ["O", 0.6698, 0.8594, 0.6587], ["O", 0.6656, 0.8456, 0.9634], ["O", 0.9169, 0.1885, 0.9025], ["Lu", 0.461, 0.5307, 0.6986], ["O", 0.1999, 0.2047, 0.7731], ["Hf", 0.2285, 0.5007, 0.8675], ["Hf", 0.3731, 0.949, 0.8084], ["O", 0.1573, 0.0253, 0.7159], ["O", 0.5208, 0.741, 0.7197], ["Lu", 0.1577, 0.5967, 0.689], ["O", 0.6143, 0.6226, 0.8934], ["Lu", 0.3348, 0.1232, 0.7477], ["Lu", 0.3044, 0.0496, 0.8727], ["Lu", 0.557, 0.2741, 0.821], ["O", 0.8402, 0.901, 0.9022], ["Lu", 0.3121, 0.7926, 0.9343], ["Lu", 0.0189, 0.8669, 0.9273], ["Hf", 0.9772, 0.0866, 0.8702], ["O", 0.7706, 0.0054, 0.8542], ["Lu", 0.4835, 0.2023, 0.6811], ["O", 0.4599, 0.4067, 0.8259], ["Hf", 0.819, 0.0191, 0.6873], ["O", 0.9938, 0.6539, 0.7094], ["O", 0.9895, 0.4924, 0.962], ["O", 0.695, 0.0326, 0.7193], ["O", 0.0381, 0.0496, 0.8267], ["O", 0.2531, 0.5004, 0.7186], ["O", 0.1173, 0.0458, 0.8916], ["O", 0.1631, 0.8305, 0.9614], ["O", 0.1799, 0.343, 0.6571], ["O", 0.7895, 0.9276, 0.7746], ["Hf", 0.3467, 0.6531, 0.7512], ["O", 0.3009, 0.1527, 0.6549], ["O", 0.7324, 0.3011, 0.9112], ["O", 0.6582, 0.3432, 0.9658], ["O", 0.9753, 0.9969, 0.9603], ["O", 0.4584, 0.8427, 0.7855], ["O", 0.5002, 0.4934, 0.9628], ["O", 0.1707, 0.8249, 0.6578], ["O", 0.8912, 0.7323, 0.771], ["O", 0.3239, 0.1269, 0.8256], ["O", 0.739, 0.3732, 0.8481], ["O", 0.4226, 0.6786, 0.8579], ["Lu", 0.5389, 0.1715, 0.9369], ["Lu", 0.7395, 0.5701, 0.8648], ["O", 0.2498, 0.46, 0.8096], ["O", 0.24, 0.845, 0.8423], ["O", 0.5097, 0.4911, 0.6561], ["Lu", 0.7139, 0.7293, 0.7444], ["Hf", 0.6325, 0.8006, 0.8765], ["Hf", 0.1773, 0.2002, 0.6873], ["O", 0.1127, 0.2881, 0.851], ["O", 0.6716, 0.3374, 0.6561], ["O", 0.3109, 0.643, 0.9633], ["O", 0.2066, 0.8601, 0.9013], ["Lu", 0.7976, 0.5163, 0.6855], ["O", 0.0062, 0.0201, 0.6582], ["O", 0.6582, 0.5447, 0.7146], ["O", 0.6077, 0.95, 0.9065], ["Lu", 0.3586, 0.3418, 0.9327], ["Lu", 0.8224, 0.4999, 0.9372], ["Lu", 0.7192, 0.1769, 0.8726], ["O", 0.9371, 0.7113, 0.8417], ["O", 0.8499, 0.6836, 0.9618], ["O", 0.0057, 0.1798, 0.7096]]}, "structure_after_r2scan": {"lattice_angstrom": [[9.228, 5.328, 0.0], [-9.228, 5.328, 0.0], [0.0, 0.0, 44.2]], "sites_fractional": [["Si", 0.9997, 0.5009, 0.6198], ["Si", 0.1704, 0.8375, 0.6205], ["Si", 0.0009, 0.0053, 0.6203], ["Si", 0.1678, 0.3391, 0.6204], ["Si", 0.3352, 0.6707, 0.6211], ["Si", 0.3275, 0.1683, 0.6188], ["Si", 0.501, 0.5017, 0.6204], ["Si", 0.6666, 0.8384, 0.6218], ["Si", 0.5006, 0.0023, 0.6194], ["Si", 0.666, 0.3338, 0.6192], ["Si", 0.8363, 0.6735, 0.62], ["Si", 0.8343, 0.1699, 0.6203], ["C", 0.1676, 0.6685, 0.6064], ["C", 0.3344, 0.0041, 0.6056], ["C", 0.1644, 0.1711, 0.6057], ["C", 0.3348, 0.5039, 0.6065], ["C", 0.5004, 0.8354, 0.6063], ["C", 0.4987, 0.3338, 0.6059], ["C", 0.6677, 0.6712, 0.607], ["C", 0.8334, 0.002, 0.6064], ["C", 0.6679, 0.1688, 0.6056], ["C", 0.833, 0.5032, 0.6063], ["C", 0.0028, 0.8388, 0.6063], ["C", 0.0007, 0.3358, 0.6059], ["Si", 0.167, 0.6669, 0.5635], ["Si", 0.3335, 0.0007, 0.563], ["Si", 0.1658, 0.1673, 0.5629], ["Si", 0.3334, 0.5008, 0.5635], ["Si", 0.5001, 0.8332, 0.5634], ["Si", 0.4997, 0.3331, 0.5631], ["Si", 0.6668, 0.6679, 0.5637], ["Si", 0.8332, 0.9999, 0.5634], ["Si", 0.6669, 0.1669, 0.563], ["Si", 0.8332, 0.5005, 0.5632], ["Si", 0.0004, 0.8344, 0.5633], ["Si", 0.0003, 0.3335, 0.5632], ["C", 0.1667, 0.5, 0.5489], ["C", 0.3333, 0.8333, 0.5489], ["C", 0.1667, 1.0, 0.5489], ["C", 0.3333, 0.3333, 0.5489], ["C", 0.5, 0.6667, 0.5489], ["C", 0.5, 0.1667, 0.5489], ["C", 0.6667, 0.5, 0.5489], ["C", 0.8333, 0.8333, 0.5489], ["C", 0.6667, 1.0, 0.5489], ["C", 0.8333, 0.3333, 0.5489], ["C", 0.0, 0.6667, 0.5489], ["C", 0.0, 0.1667, 0.5489], ["Si", 0.1667, 0.5, 0.5061], ["Si", 0.3333, 0.8333, 0.5061], ["Si", 0.1667, 1.0, 0.5061], ["Si", 0.3333, 0.3333, 0.5061], ["Si", 0.5, 0.6667, 0.5061], ["Si", 0.5, 0.1667, 0.5061], ["Si", 0.6667, 0.5, 0.5061], ["Si", 0.8333, 0.8333, 0.5061], ["Si", 0.6667, 1.0, 0.5061], ["Si", 0.8333, 0.3333, 0.5061], ["Si", 0.0, 0.6667, 0.5061], ["Si", 0.0, 0.1667, 0.5061], ["C", 0.1667, 0.6667, 0.4918], ["C", 0.3333, 0.0, 0.4918], ["C", 0.1667, 0.1667, 0.4918], ["C", 0.3333, 0.5, 0.4918], ["C", 0.5, 0.8333, 0.4918], ["C", 0.5, 0.3333, 0.4918], ["C", 0.6667, 0.6667, 0.4918], ["C", 0.8333, 0.0, 0.4918], ["C", 0.6667, 0.1667, 0.4918], ["C", 0.8333, 0.5, 0.4918], ["C", 0.0, 0.8333, 0.4918], ["C", 0.0, 0.3333, 0.4918], ["Si", 0.1667, 0.6667, 0.4491], ["Si", 0.3333, 0.0, 0.4491], ["Si", 0.1667, 0.1667, 0.4491], ["Si", 0.3333, 0.5, 0.4491], ["Si", 0.5, 0.8333, 0.4491], ["Si", 0.5, 0.3333, 0.4491], ["Si", 0.6667, 0.6667, 0.4491], ["Si", 0.8333, 0.0, 0.4491], ["Si", 0.6667, 0.1667, 0.4491], ["Si", 0.8333, 0.5, 0.4491], ["Si", 0.0, 0.8333, 0.4491], ["Si", 0.0, 0.3333, 0.4491], ["C", 1.0, 0.5, 0.435], ["C", 0.1667, 0.8333, 0.435], ["C", 0.0, 0.0, 0.435], ["C", 0.1667, 0.3333, 0.435], ["C", 0.3333, 0.6667, 0.435], ["C", 0.3333, 0.1667, 0.435], ["C", 0.5, 0.5, 0.435], ["C", 0.6667, 0.8333, 0.435], ["C", 0.5, 1.0, 0.435], ["C", 0.6667, 0.3333, 0.435], ["C", 0.8333, 0.6667, 0.435], ["C", 0.8333, 0.1667, 0.435], ["Si", 1.0, 0.5, 0.3921], ["Si", 0.1667, 0.8333, 0.3921], ["Si", 0.0, 0.0, 0.3921], ["Si", 0.1667, 0.3333, 0.3921], ["Si", 0.3333, 0.6667, 0.3921], ["Si", 0.3333, 0.1667, 0.3921], ["Si", 0.5, 0.5, 0.3921], ["Si", 0.6667, 0.8333, 0.3921], ["Si", 0.5, 1.0, 0.3921], ["Si", 0.6667, 0.3333, 0.3921], ["Si", 0.8333, 0.6667, 0.3921], ["Si", 0.8333, 0.1667, 0.3921], ["C", 0.1667, 0.6667, 0.3779], ["C", 0.3333, 0.0, 0.3779], ["C", 0.1667, 0.1667, 0.3779], ["C", 0.3333, 0.5, 0.3779], ["C", 0.5, 0.8333, 0.3779], ["C", 0.5, 0.3333, 0.3779], ["C", 0.6667, 0.6667, 0.3779], ["C", 0.8333, 0.0, 0.3779], ["C", 0.6667, 0.1667, 0.3779], ["C", 0.8333, 0.5, 0.3779], ["C", 0.0, 0.8333, 0.3779], ["C", 0.0, 0.3333, 0.3779], ["H", 0.1667, 0.6667, 0.3537], ["H", 0.3333, 0.0, 0.3537], ["H", 0.1667, 0.1667, 0.3537], ["H", 0.3333, 0.5, 0.3537], ["H", 0.5, 0.8333, 0.3537], ["H", 0.5, 0.3333, 0.3537], ["H", 0.6667, 0.6667, 0.3537], ["H", 0.8333, 0.0, 0.3537], ["H", 0.6667, 0.1667, 0.3537], ["H", 0.8333, 0.5, 0.3537], ["H", 0.0, 0.8333, 0.3537], ["H", 0.0, 0.3333, 0.3537], ["Si", 0.9993, 0.4966, 0.9998], ["Si", 0.1658, 0.8298, 0.9991], ["Si", 0.996, 0.9969, 0.9982], ["Si", 0.1699, 0.3287, 0.9999], ["Si", 0.3288, 0.6565, 0.0001], ["Si", 0.3356, 0.1627, 0.9998], ["Si", 0.4998, 0.4965, 0.999], ["Si", 0.6637, 0.8294, 0.0003], ["Si", 0.4949, 0.9899, 0.0003], ["Si", 0.6633, 0.3329, 0.0025], ["Si", 0.8356, 0.6689, 0.9988], ["Si", 0.8341, 0.1653, 0.9998], ["C", 0.1644, 0.6633, 0.0138], ["C", 0.332, 0.9953, 0.014], ["C", 0.1657, 0.1607, 0.0131], ["C", 0.3332, 0.495, 0.0145], ["C", 0.4964, 0.8263, 0.0143], ["C", 0.4975, 0.3306, 0.0153], ["C", 0.6672, 0.6644, 0.0133], ["C", 0.832, 0.9982, 0.0139], ["C", 0.6645, 0.1624, 0.0132], ["C", 0.834, 0.4999, 0.0139], ["C", 0.001, 0.8337, 0.0132], ["C", 0.0015, 0.3311, 0.0135], ["Si", 0.166, 0.6661, 0.0567], ["Si", 0.3328, 0.999, 0.0568], ["Si", 0.1663, 0.1652, 0.0564], ["Si", 0.3335, 0.499, 0.0569], ["Si", 0.4991, 0.8318, 0.0569], ["Si", 0.4989, 0.333, 0.0573], ["Si", 0.6667, 0.666, 0.0564], ["Si", 0.8335, 0.9998, 0.0567], ["Si", 0.666, 0.1653, 0.0567], ["Si", 0.8338, 0.5008, 0.0569], ["Si", 0.0003, 0.8338, 0.0564], ["Si", 0.0006, 0.3331, 0.0567], ["C", 0.1667, 0.5, 0.0711], ["C", 0.3333, 0.8333, 0.0711], ["C", 0.1667, 1.0, 0.0711], ["C", 0.3333, 0.3333, 0.0711], ["C", 0.5, 0.6667, 0.0711], ["C", 0.5, 0.1667, 0.0711], ["C", 0.6667, 0.5, 0.0711], ["C", 0.8333, 0.8333, 0.0711], ["C", 0.6667, 1.0, 0.0711], ["C", 0.8333, 0.3333, 0.0711], ["C", 0.0, 0.6667, 0.0711], ["C", 0.0, 0.1667, 0.0711], ["Si", 0.1667, 0.5, 0.1139], ["Si", 0.3333, 0.8333, 0.1139], ["Si", 0.1667, 1.0, 0.1139], ["Si", 0.3333, 0.3333, 0.1139], ["Si", 0.5, 0.6667, 0.1139], ["Si", 0.5, 0.1667, 0.1139], ["Si", 0.6667, 0.5, 0.1139], ["Si", 0.8333, 0.8333, 0.1139], ["Si", 0.6667, 1.0, 0.1139], ["Si", 0.8333, 0.3333, 0.1139], ["Si", 0.0, 0.6667, 0.1139], ["Si", 0.0, 0.1667, 0.1139], ["C", 0.1667, 0.6667, 0.1282], ["C", 0.3333, 0.0, 0.1282], ["C", 0.1667, 0.1667, 0.1282], ["C", 0.3333, 0.5, 0.1282], ["C", 0.5, 0.8333, 0.1282], ["C", 0.5, 0.3333, 0.1282], ["C", 0.6667, 0.6667, 0.1282], ["C", 0.8333, 0.0, 0.1282], ["C", 0.6667, 0.1667, 0.1282], ["C", 0.8333, 0.5, 0.1282], ["C", 0.0, 0.8333, 0.1282], ["C", 0.0, 0.3333, 0.1282], ["Si", 0.1667, 0.6667, 0.1709], ["Si", 0.3333, 0.0, 0.1709], ["Si", 0.1667, 0.1667, 0.1709], ["Si", 0.3333, 0.5, 0.1709], ["Si", 0.5, 0.8333, 0.1709], ["Si", 0.5, 0.3333, 0.1709], ["Si", 0.6667, 0.6667, 0.1709], ["Si", 0.8333, 0.0, 0.1709], ["Si", 0.6667, 0.1667, 0.1709], ["Si", 0.8333, 0.5, 0.1709], ["Si", 0.0, 0.8333, 0.1709], ["Si", 0.0, 0.3333, 0.1709], ["C", 1.0, 0.5, 0.185], ["C", 0.1667, 0.8333, 0.185], ["C", 0.0, 0.0, 0.185], ["C", 0.1667, 0.3333, 0.185], ["C", 0.3333, 0.6667, 0.185], ["C", 0.3333, 0.1667, 0.185], ["C", 0.5, 0.5, 0.185], ["C", 0.6667, 0.8333, 0.185], ["C", 0.5, 1.0, 0.185], ["C", 0.6667, 0.3333, 0.185], ["C", 0.8333, 0.6667, 0.185], ["C", 0.8333, 0.1667, 0.185], ["Si", 1.0, 0.5, 0.2279], ["Si", 0.1667, 0.8333, 0.2279], ["Si", 0.0, 0.0, 0.2279], ["Si", 0.1667, 0.3333, 0.2279], ["Si", 0.3333, 0.6667, 0.2279], ["Si", 0.3333, 0.1667, 0.2279], ["Si", 0.5, 0.5, 0.2279], ["Si", 0.6667, 0.8333, 0.2279], ["Si", 0.5, 1.0, 0.2279], ["Si", 0.6667, 0.3333, 0.2279], ["Si", 0.8333, 0.6667, 0.2279], ["Si", 0.8333, 0.1667, 0.2279], ["C", 0.1667, 0.6667, 0.2421], ["C", 0.3333, 0.0, 0.2421], ["C", 0.1667, 0.1667, 0.2421], ["C", 0.3333, 0.5, 0.2421], ["C", 0.5, 0.8333, 0.2421], ["C", 0.5, 0.3333, 0.2421], ["C", 0.6667, 0.6667, 0.2421], ["C", 0.8333, 0.0, 0.2421], ["C", 0.6667, 0.1667, 0.2421], ["C", 0.8333, 0.5, 0.2421], ["C", 0.0, 0.8333, 0.2421], ["C", 0.0, 0.3333, 0.2421], ["H", 0.1667, 0.6667, 0.2663], ["H", 0.3333, 0.0, 0.2663], ["H", 0.1667, 0.1667, 0.2663], ["H", 0.3333, 0.5, 0.2663], ["H", 0.5, 0.8333, 0.2663], ["H", 0.5, 0.3333, 0.2663], ["H", 0.6667, 0.6667, 0.2663], ["H", 0.8333, 0.0, 0.2663], ["H", 0.6667, 0.1667, 0.2663], ["H", 0.8333, 0.5, 0.2663], ["H", 0.0, 0.8333, 0.2663], ["H", 0.0, 0.3333, 0.2663], ["O", 0.4003, 0.2779, 0.7117], ["O", 0.5253, 0.0525, 0.8456], ["Hf", 0.2429, 0.2267, 0.8161], ["Lu", 0.6869, 0.0226, 0.7665], ["O", 0.1366, 0.544, 0.7685], ["Lu", 0.0946, 0.704, 0.7528], ["O", 0.1757, 0.32, 0.9626], ["O", 0.2286, 0.3678, 0.9028], ["O", 0.4407, 0.0253, 0.7164], ["O", 0.4365, 0.2036, 0.9022], ["O", 0.5199, 0.5724, 0.7673], ["O", 0.3375, 0.676, 0.6589], ["O", 0.7007, 0.7058, 0.8375], ["O", 0.9942, 0.4938, 0.6569], ["Lu", 0.0324, 0.8512, 0.6871], ["O", 0.8422, 0.1675, 0.9619], ["O", 0.836, 0.1664, 0.6571], ["O", 0.2483, 0.8989, 0.7746], ["O", 0.2862, 0.7112, 0.7225], ["O", 0.9185, 0.6362, 0.8991], ["Lu", 0.0487, 0.3865, 0.802], ["Hf", 0.7931, 0.9893, 0.9355], ["O", 0.1576, 0.5678, 0.9001], ["Lu", 0.4769, 0.8592, 0.6947], ["Lu", 0.0525, 0.3612, 0.9315], ["O", 0.9044, 0.1936, 0.7757], ["O", 0.8693, 0.8819, 0.7143], ["O", 0.0873, 0.5124, 0.8433], ["Hf", 0.0861, 0.6747, 0.868], ["O", 0.5411, 0.1046, 0.7824], ["Lu", 0.4933, 0.5911, 0.8139], ["O", 0.3518, 0.1641, 0.9627], ["O", 0.4993, 0.0041, 0.6564], ["O", 0.4825, 0.9737, 0.9625], ["O", 0.8499, 0.6827, 0.6574], ["Lu", 0.9958, 0.0665, 0.7507], ["Lu", 0.9026, 0.8225, 0.8122], ["O", 0.6691, 0.856, 0.6594], ["O", 0.6649, 0.8396, 0.9635], ["O", 0.9199, 0.1746, 0.9022], ["Lu", 0.5013, 0.5112, 0.7019], ["O", 0.2019, 0.1689, 0.7737], ["Hf", 0.2338, 0.4834, 0.8679], ["Hf", 0.3822, 0.9163, 0.8083], ["O", 0.1586, 0.0341, 0.7175], ["O", 0.5306, 0.7121, 0.7211], ["Lu", 0.167, 0.5401, 0.6878], ["O", 0.6236, 0.6036, 0.894], ["Lu", 0.3432, 0.0964, 0.7479], ["Lu", 0.3054, 0.0317, 0.8721], ["Lu", 0.5674, 0.2466, 0.8198], ["O", 0.847, 0.8874, 0.9027], ["Lu", 0.3222, 0.7909, 0.9348], ["Lu", 0.0234, 0.8543, 0.9273], ["Hf", 0.9884, 0.0762, 0.8708], ["O", 0.7827, 0.9905, 0.8541], ["Lu", 0.4804, 0.1669, 0.6807], ["O", 0.4741, 0.386, 0.8266], ["Hf", 0.8291, 0.0194, 0.6862], ["O", 0.0156, 0.6517, 0.708], ["O", 0.9907, 0.4864, 0.9619], ["O", 0.6956, 0.015, 0.7185], ["O", 0.059, 0.0262, 0.8305], ["O", 0.2728, 0.4428, 0.7166], ["O", 0.1274, 0.0389, 0.8938], ["O", 0.169, 0.8276, 0.9614], ["O", 0.1735, 0.3468, 0.6582], ["O", 0.7992, 0.9009, 0.7763], ["Hf", 0.3546, 0.6081, 0.7518], ["O", 0.3089, 0.1668, 0.6564], ["O", 0.7422, 0.2923, 0.9115], ["O", 0.6586, 0.34, 0.9656], ["O", 0.9766, 0.9887, 0.9602], ["O", 0.4511, 0.7872, 0.7879], ["O", 0.4959, 0.4868, 0.9626], ["O", 0.1786, 0.846, 0.6569], ["O", 0.9157, 0.7198, 0.7715], ["O", 0.3365, 0.1049, 0.8239], ["O", 0.7458, 0.3466, 0.8479], ["O", 0.4306, 0.6543, 0.8585], ["Lu", 0.5459, 0.1661, 0.9371], ["Lu", 0.7396, 0.5427, 0.8642], ["O", 0.2672, 0.4353, 0.804], ["O", 0.2438, 0.8259, 0.842], ["O", 0.5029, 0.4942, 0.6567], ["Lu", 0.7367, 0.7127, 0.7461], ["Hf", 0.643, 0.7823, 0.8771], ["Hf", 0.2026, 0.226, 0.6912], ["O", 0.1168, 0.2748, 0.8473], ["O", 0.6648, 0.3297, 0.6569], ["O", 0.3133, 0.6404, 0.9636], ["O", 0.208, 0.8423, 0.9005], ["Lu", 0.8235, 0.5091, 0.6833], ["O", 0.0045, 0.0144, 0.6587], ["O", 0.6981, 0.5345, 0.7166], ["O", 0.6129, 0.9341, 0.906], ["Lu", 0.3578, 0.3283, 0.933], ["Lu", 0.8242, 0.4938, 0.9371], ["Lu", 0.7215, 0.153, 0.8737], ["O", 0.9378, 0.6802, 0.8407], ["O", 0.8534, 0.6783, 0.9617], ["O", 0.0113, 0.1793, 0.7097]]}, "definitions": "The barrier for holes is the channel's valence edge less the insulator's, and that for electrons is the insulator's conduction edge less the channel's. By our own rule, the glass's valence edge passes over one filled level for every 20 anions, which in oxides usually puts it 0.2 to 0.7 eV under the highest, and with nitrogen can put it further. Its conduction edge passes over up to as many empty levels that are spread over fewer than ten atoms.", "run_times": ["r²SCAN and HSE06 on the channel's crystal (8 atoms): 8 s on 16 vCPUs (Intel Xeon).", "melt, quench and vibrations of the glass with PET-MAD, 6 runs (98 atoms): 1,496 to 2,487 s each on 4 vCPUs (AMD EPYC, Intel Xeon).", "r²SCAN relaxation of the glass in the DFT code, 6 runs (98 atoms): 164 to 827 s each on 16 vCPUs (AMD EPYC, Intel Xeon).", "levels of the glass in the DFT code, once with HSE06 and twice with dielectric-dependent PBE0, 6 runs (98 atoms): 479 to 1,295 s each on 16 vCPUs (AMD EPYC, Intel Xeon).", "melt and quench of the insulator on the channel with PET-MAD, 10 runs (270 atoms): 1,225 to 4,466 s each on 16 vCPUs (AMD EPYC, Intel Xeon).", "r²SCAN relaxation of the stack in the DFT code, 10 runs (366 atoms): 213 to 1,420 s each on 16 vCPUs (AMD EPYC, Intel Xeon)."]}